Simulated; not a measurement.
{"formula": "U2FeAl20", "space_group": "I-42m", "property": "Bader charges", "method": {"name": "r²SCAN, with Bader's analysis of an all-electron density by linearised augmented plane waves (LAPW), on the structure that was relaxed by PAW", "program": "The DFT code, after a first analysis in the DFT code", "known_error": "LAPW is used since a transition metal here has several Al neighbours, and the boundary between them is sensitive to the density near Al. We give no figure for LAPW's own error, and these values are for one functional, one volume and one k-mesh, and for its default basis."}, "notes": ["Sites are numbered by element in the order of the structure's list, and are given only where an element's atoms differ by 0.05 e or more.", "A Bader charge is not an oxidation state: in a salt it's usually smaller, and in an alloy it also counts how the atoms share the space.", "Our own script averages the atoms' charges, and gives any maximum of the density on a bond between two like atoms of a non-metal or metalloid to those atoms.", "Electrons between the atoms, as in an electride, count as an atom's unless the density has a maximum there.", "The values leave out spin–orbit coupling.", "The remaining notes are on the crystal's structure and ground state.", "r²SCAN puts the magnetic metals Cr, Fe and Co too low in energy beside many of their compounds, so one that has been made can seem unstable, most of all where that element is among its competing phases.", "A partly filled 5f shell has several states in r²SCAN, and a calculation can end in one that is up to 0.1 eV per atom above the lowest, with another gap and another ranking of the magnetic orders. In our tests, r²SCAN's volumes for metals with moments on uranium ran from 4% too small to 7% too large.", "DFT can miss strong correlation in the 5f bands of uranium, so the real states at the Fermi level may be quite different.", "r²SCAN can give a metal moments that are too large, or that the real one lacks, and can choose the wrong order."], "caution": "The crystal's structure or ground state is in some doubt; see the notes after the results.", "structure": {"cell": {"a": 12.59, "c": 10.115}, "sites": [["U", "8i", 0.1649, 0.1649, 0.2511], ["Fe", "4c", 0, 0.5, 0], ["Al", "4d", 0, 0.5, 0.25], ["Al", "4e", 0, 0, 0.2663], ["Al", "8f", 0.1513, 0, 0], ["Al", "8g", 0.1538, 0, 0.5], ["Al", "8i", 0.2276, 0.2276, 0.523], ["Al", "16j", 0.0705, 0.3422, 0.392], ["Al", "16j", 0.0709, 0.341, 0.1058], ["Al", "16j", 0.0886, 0.2375, 0.7531]], "relaxed_in": "r²SCAN", "starting_structure": "a calculated one from the Materials Project"}, "values": {"mean_charges_e": {"U": 0.61, "Fe": -6.42, "Al": 0.26}, "charges_of_unlike_sites_e": {"Al1": 1.09, "Al2": -0.04, "Al3": -0.05, "Al4": -0.04, "Al5": 0.13, "Al6": 0.45, "Al7": 0.53, "Al8": 0.04}, "mean_basin_volumes_Å3": {"U": 23.4, "Fe": 37.3, "Al": 15.8}}, "ground_state": {"method": "r²SCAN", "program": "dft", "energy_above_hull_meV_per_atom": 51, "magnetic_order": "antiferromagnetic"}, "notes_on_the_results": {"notes": ["No other run in this record confirms LAPW's figures.", "The LAPW run was spin-polarised, and its cell of 46 atoms ended with an absolute magnetisation of 12.73 μB, for the first analysis's 12.72.", "The remaining notes are on the crystal's structure and ground state.", "The ground state's moments on uranium are the spins alone, without the orbital moments that spin–orbit coupling brings. The real moments on uranium, and their order, may be quite different, and in many such metals they vanish."]}, "run_times": {"this_property": ["r²SCAN single point with Bader charges (46 atoms, 5×5×5 k-mesh, spin-polarised): 4.6 min on 16 vCPUs (AMD EPYC).", "r²SCAN all-electron LAPW single point with Bader charges (46 atoms, 5×5×5 k-mesh, spin-polarised): 21 min on 16 vCPUs (Intel Xeon).", "Together these used 6.9 vCPU-hours."]}}